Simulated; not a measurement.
{"formula": "Ca2As", "space_group": "Fm-3m", "property": "relaxed structure and formation energy", "method": {"name": "r²SCAN+rVV10", "program": "dft"}, "notes": ["A learned potential took the relaxation's first steps, and DFT finished it. No distortion of lower symmetry was looked for, except any that an order of spins or orbitals brings, so the crystal may be unstable against one.", "The hull is built from a list of measured and predicted phases of these elements, in the same method. Most of those were relaxed by a learned potential and then loosely by DFT, which in a few left the potential's cell as it was.", "The states at the Fermi level are averaged over about 0.1 eV.", "The formation energy is relative to fcc Ca and grey As."], "values": {"formation_energy_eV_per_atom": -1.102, "energy_above_hull_meV_per_atom": 75, "cohesive_energy_eV_per_atom": 3.6, "band_gap_eV": 0.0, "states_at_fermi_level_per_eV_per_atom": 0.39, "unenhanced_sommerfeld_coefficient_mJ_per_K2_per_mol_of_atoms": 0.93, "density_g_per_cm3": 3.07, "volume_Å3_per_atom": 27.95, "magnetic_order": "none", "dimensions_of_bonding": 3, "is_polar": false, "nearest_neighbours_Å": {"Ca–As": 3.01}, "neighbours": {"Ca": "4 As at 3.01 Å [CaAs₄ tetrahedron]", "As": "8 Ca at 3.01 Å [AsCa₈ cube]"}, "shortest_distances_of_other_pairs_Å": {"Ca–Ca": 3.47}, "lowest_mixture_of_other_formulas": [{"formula": "Ca5As3", "space_group": "P6_3/mcm", "share_of_atoms": 0.889, "formation_energy_eV_per_atom": -1.325, "structure_is_from": "the Materials Project"}, {"formula": "Ca", "share_of_atoms": 0.111}], "energy_above_that_mixture_meV_per_atom": 75}, "structure": {"cell": {"a": 6.948}, "sites": [["Ca", "8c", 0.25, 0.25, 0.25], ["As", "4a", 0, 0, 0]], "relaxed_in": "r²SCAN+rVV10", "before_relaxation": {"source": "a calculated one from the Alexandria database", "space_group": "Fm-3m", "cell": {"a": 7.015}, "sites": [["Ca", "8c", 0.25, 0.25, 0.25], ["As", "4a", 0, 0, 0]]}}, "notes_on_the_results": {"notes": ["Through its 4 As, Ca shares edges with 6 Ca, and corners with 16 Ca (Ca–As–Ca 109 to 180°).", "Another structure of this formula, one from the Materials Project in space group I4/mmm, lies 28 meV per atom below the crystal. That structure has a formation energy of −1.130 eV per atom and 27.0 Å³ per atom, and is listed with 6 atoms in its primitive cell. On its own mesh of k-points, that structure's gap is zero in r²SCAN+rVV10. The Materials Project or the COD lists a sample in that space group.", "No moments survive from a start with parallel spins. The first, coarse run had moments, which died in the relaxation."], "on_the_method": {"known_error": "On compounds with a large volume per atom in our tests, it missed measured formation enthalpies by 0.06 eV per atom and volumes by 1.7% on average. Its competing phases and elements may have used any of our builds. Put on one zero, their energies agreed within 0.13 meV per atom in nine of ten, but about one magnetic run in fifty ended in another state."}}, "run_times": {"relaxation_and_ground_state": ["The learned potential PET-MAD, first guess at the structure, which DFT may not use (3 atoms): 12 s on 4 vCPUs (AMD EPYC).", "r²SCAN+rVV10 single point, 3 runs (3 atoms): from 4 s (7×7×7 k-mesh, light settings) to 7 s (5×5×5 k-mesh, spin-polarised) on 4 vCPUs (Intel Xeon), summing to 17 s.", "r²SCAN+rVV10 relaxation, 3 runs (3 atoms): from 14 s (14×14×14 k-mesh, 4 steps) to 35 s (432 k-points, spin-polarised, 5 steps) on 4 vCPUs (Intel Xeon), summing to 82 s.", "r²SCAN+rVV10 single point with band energies (3 atoms, 8×8×8 k-mesh, bands at 108 k-points): 9 s on 4 vCPUs (Intel Xeon).", "Together these used 8.0 vCPU-minutes."]}}